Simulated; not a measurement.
{"formula": "TmFe4Ge2", "space_group": "P4_2/mnm", "property": "orbital make-up of the electronic states", "method": {"name": "r²SCAN, with Löwdin's projections of the states", "program": "our DFT code", "known_error": "In our tests on 61 crystals, our DFT code and VASP agreed within 0.05 eV on a centre and 1 point on a share nine times in ten, but another choice of orbitals often changes a share by 10 to 60% of itself, and typically moves a centre by 0.1 eV, or by 0.3 for an early metal's d and 0.7 for a metal's p."}, "notes": ["Our DFT code projects the states on free atoms' orbitals, made orthogonal by Löwdin's method, and our own script averages over energy, so counts and shares are approximate.", "A shell's centre is the mean energy of the middle 80% of its filled states, over all its element's atoms, and its marks are the means around their 10% and 90% points. Its count includes its share of the bonds, so a formally empty shell has one too.", "Energies are from the Fermi level, and states are counted down to −12 eV, or −17 for Tm 5d, Ge 4s and Ge 4p. A shell may have gaps between its marks, so its centre is a mean and needn't be a level. Weight in a distant band can pull a mark far out, and the centre too.", "Densities of states are of both spins, and are converged to about 5%, except beside narrow peaks and in dips. Those at the Fermi level are averaged over about 0.1 eV, so beside a steep edge they take in its tail.", "The rest of the states lies in shells that aren't named, such as most elements' outer s, or in no orbital, as between the atoms. Most metals' empty p shells aren't projected on, so their neighbours' counts and shares take in part of that weight.", "The d shell of Tm is wide enough to take in part of the neighbours' states, so its weight in the filled states and at the Fermi level can be too high.", "The remaining notes are on the crystal's structure and ground state.", "Tm is calculated as trivalent, with its 4f electrons held in the core, so their moment and levels are left out. Its PAW file is pslibrary's, regenerated with an added f projector that was set by agreement with VASP.", "r²SCAN puts the magnetic metals Cr, Fe and Co too low in energy beside many of their compounds, so one that has been made can seem unstable, most of all where that element is among its competing phases.", "r²SCAN can give a metal moments that are too large, or that the real one lacks, and can choose the wrong order."], "caution": "The crystal's structure or ground state is in some doubt; see the notes after the results.", "values": {"filled_shells": {"Tm 5d": {"electrons_per_atom": 2.3, "centre_eV": -2.56, "lower_mark_eV": -8.1, "upper_mark_eV": -0.5}, "Fe 3d": {"electrons_per_atom": 6.7, "centre_eV": -2.71, "lower_mark_eV": -4.6, "upper_mark_eV": -0.8}, "Ge 4s": {"electrons_per_atom": 1.4, "centre_eV": -9.52, "lower_mark_eV": -10.7, "upper_mark_eV": -4.9}, "Ge 4p": {"electrons_per_atom": 3.3, "centre_eV": -3.62, "lower_mark_eV": -5.8, "upper_mark_eV": -1.0}}, "states_at_the_fermi_level_per_eV_per_atom": 0.49, "mean_states_per_eV_per_atom_in_ranges_from_the_fermi_level": {"−1.5 to 0 eV": 0.83, "−0.3 to 0 eV": 0.57, "0 to 0.3 eV": 0.44, "0 to 1.5 eV": 0.69}, "shares_at_the_fermi_level_percent": {"Fe 3d": 64, "Ge 4p": 18, "Tm 5d": 10, "Ge 4s": 1, "the rest": 6}, "states_at_the_fermi_level_per_eV_per_atom_of_its_element": {"Tm 5d": 0.35, "Fe 3d": 0.55, "Ge 4s": 0.02, "Ge 4p": 0.31}}, "structure": {"cell": {"a": 7.677, "c": 3.542}, "sites": [["Tm", "2a", 0, 0, 0], ["Fe", "8i", 0.1528, 0.5781, 0], ["Ge", "4f", 0.2845, 0.2845, 0]], "relaxed_in": "r²SCAN", "starting_structure": "a calculated one from the Materials Project"}, "ground_state": {"method": "r²SCAN", "program": "our DFT code", "energy_above_hull_meV_per_atom": 61, "magnetic_order_without_4f_moments": "ferromagnetic"}, "notes_on_the_results": {"notes": ["Within 1.5 eV of the Fermi level the density of states, per eV and atom and averaged over about 0.1 eV, is highest (1.17) at −1.30 eV. Within 1.5 eV of the Fermi level it is lowest (0.44) at +0.20 eV.", "The remaining notes are on the crystal's structure and ground state.", "Another structure of this formula, one from the Materials Project in space group Pnnm, lies 30 meV per atom below the crystal."]}, "run_times": {"this_property": ["Our DFT code, r²SCAN single point with density of states (14 atoms, 250 k-points, 1,539-point k-mesh for the density of states, spin-polarised): 58 s on 16 vCPUs (AMD EPYC)."]}}